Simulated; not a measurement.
{"formula": "BaB2Se4", "space_group": "Cc", "property": "large polarons", "method": {"name": "r²SCAN+rVV10, by Fröhlich's model and Feynman's solution of it, from the band masses, the Born charges and the vibrations at Γ, with the response to a field in r²SCAN", "program": "dft", "known_error": "In our tests on six simple semiconductors and halides, the electrons' coupling lay within 20% of the value that follows from measurements in five (listed by Devreese, arXiv:cond-mat/0004497) and was half of it in CuCl (whose measured phonon we took from memory), and holes, edges of d or f bands and compounds of Pb, Bi or Po weren't tested."}, "notes": ["Spin–orbit coupling is left out. Where an edge is made of the levels of Se, other than s levels, it can change that carrier's mass severalfold, and the other values change with the mass.", "Masses are in electron masses, at the polar phonons' energy from each band edge, and α is the Fröhlich coupling. The model leaves out short-range forces, which can trap a carrier whatever its α.", "Here k is in the reciprocal vectors of the cell that is given.", "The remaining notes are on the crystal's structure and ground state.", "The gap in r²SCAN+rVV10 is typically 20 to 30% too narrow, by our tests."], "values": {"electron_frohlich_coupling": 2.85, "electron_polaron_binding_meV": 48, "electron_polaron_mass_m_e": 2.3, "hole_frohlich_coupling": 3.0, "hole_polaron_binding_meV": 51, "hole_polaron_mass_m_e": 2.5, "mean_longitudinal_polar_phonon_meV": 16}, "structure": {"cell": {"a": 6.927, "b": 16.517, "c": 6.38, "beta": 112.34}, "sites": [["Ba", "4a", 0, 0.1556, 0], ["B", "4a", 0.0821, 0.4798, 0.9101], ["B", "4a", 0.3109, 0.1352, 0.588], ["Se", "4a", 0.105, 0.2191, 0.5301], ["Se", "4a", 0.2712, 0.4854, 0.7311], ["Se", "4a", 0.3088, 0.0475, 0.7906], ["Se", "4a", 0.4904, 0.1399, 0.4133]], "relaxed_in": "r²SCAN+rVV10", "starting_structure": "a guess, made by putting other elements into another crystal's structure, and relaxing or resizing it with learned potentials"}, "ground_state": {"method": "r²SCAN+rVV10", "program": "dft", "energy_above_hull_meV_per_atom": 0, "magnetic_order": "none"}, "notes_on_the_results": {"notes": ["ε∞ is 5.40 and ε₀ is 9.88, and 1/ε∞ − 1/ε₀, as a mean over directions, is 0.0842. The longitudinal polar modes that screen most lie between 8 and 68 meV. One mean stands for them only roughly.", "Electrons, at a point near k = (0.41, 0, −0.37): the conductivity mass is 1.2, and α uses ⟨√m⟩² = 1.2. Summed over the polar modes, α is 2.85, and with a mean phonon of 16 meV the length √(ħ/2mω) is 13.8 Å. The polaron is bound by 48.4 meV, and its mass is 2.3.", "Holes, at Γ: the conductivity mass is 1.2, and α uses ⟨√m⟩² = 1.3. Summed over the polar modes, α is 3.00, and with a mean phonon of 16 meV the length √(ħ/2mω) is 13.4 Å. The polaron is bound by 50.6 meV, and its mass is 2.5. With the band's anisotropy, the coupling is taken to add to the polaron's mass as α = 3.32 would in a round band. By direction and band, the masses run from about 0.66 to 2.3 or more, so one mass stands for them only roughly. Another valley at a point near k = (0.42, 0, −0.52), 0.08 eV further from the gap, is left out."]}, "run_times": {"this_property": ["r²SCAN+rVV10 finite-difference Γ-point phonons with their ground state (14 atoms, 48 k-points): 3.3 min on 16 vCPUs (AMD EPYC).", "r²SCAN DFPT permittivity and Born charges with their ground state (14 atoms, 48 k-points, further k-points of its own for the field's response): 35 s on 16 vCPUs (AMD EPYC).", "r²SCAN+rVV10 single point with band energies, 2 runs (14 atoms, 32 k-points): 28 s (bands at 105 k-points) and 45 s (bands at 197 k-points) on 16 vCPUs (AMD EPYC).", "r²SCAN+rVV10 single point with band energies, 4 runs (14 atoms, 32 k-points): from 11 s (bands at 1 k-point) to 28 s (bands at 15 k-points) on 4 vCPUs (AMD EPYC), summing to 74 s.", "Together these used 87 vCPU-minutes."]}}